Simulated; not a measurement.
{"material": "perovskite SrTiO₃ with 1 Bi for Sr and 1 Li for Sr in 4 formula units, in the lowest arrangement found, stress-free", "wanted": "its permittivity, soft modes and gap, as a capacitor's dielectric", "series": ["perovskite SrTiO₃ with n times 1 Bi for Sr and 1 Li for Sr, in the lowest arrangement found, stress-free: the share changes", "perovskite SrTiO₃ with 1 M for Sr and 1 Li for Sr in 4 formula units, in the lowest arrangement found, stress-free: M changes", "perovskite SrTiO₃ with 1 Bi for Sr and 1 M for Sr in 4 formula units, in the lowest arrangement found, stress-free: M changes", "perovskite SrTiO₃ with 1 Bi for Sr in 4 formula units, made neutral, in the lowest arrangement found, stress-free: what makes it neutral changes"], "method": "Plane-wave PAW DFT in VASP 6.6.1 (a patched build, r10), at 0 K and without spin, in a neutral periodic cell, Sr₂BiLiTi₄O₁₂. It has a cutoff of 600 eV, mostly the GW potentials, a correction for Pulay stress, and 16 k-points, moved a quarter of a step off Γ. The learned potential PET-MAD relaxed all 3 distinct arrangements of the added and missing atoms. It then searched for distortions from 40 shaken starts, and PBEsol relaxed its lowest 3 minima and went on from the lowest. Each functional relaxed the atoms and the lattice itself, and went on downhill wherever a vibration at Γ was unstable, alone or with a strain, whose stiffness was taken from the learned potential. So only distortions with this cell's period were tried. Force constants are by central differences: along all 57 directions in PBEsol, and along the soft and polar ones (13 in r²SCAN+rVV10 and 14 in the LDA) in the others, with PBEsol's between the rest. Optical permittivities and Born charges are by perturbation theory, which VASP doesn't have for meta-GGAs. So each permittivity that is labelled r²SCAN+rVV10 has that functional's structure and forces, but PBEsol's optical part and Born charges on that structure. For fields of 1 MV/cm, the atoms are relaxed at fixed strain under the field's forces on their zero-field Born charges, with the symmetry that the field leaves. Gaps are on a finer mesh through Γ. A hybrid's is for the r²SCAN+rVV10 structure, as PBEsol's gap there plus the hybrid's change from it on a coarse mesh. The dielectric-dependent hybrid is PBE0 with its share of exact exchange set to 1 over PBEsol's mean optical permittivity there.", "definitions": "Permittivities are relative and at fixed strain, for one domain with classical ions at 0 K, and have no part from moving walls, hopping defects or carriers. a, b and c are the conventional axes of the ideal perovskite structure, as this cell deforms them. Where it shears them, values along a, b and c are along the three perpendicular directions that lie nearest to them. A mean is a third of the trace. A numerical range is for every force constant being 0.1 eV/Å² stiffer or softer, and a permittivity is given as over a value where a direction that carries a dipole is too flat to resolve. The permittivity between two fields is the change in electric displacement over the change in field, each applied to the relaxed cell. An axis's soft mode is the lowest transverse vibration that gives at least a tenth of the ions' permittivity along it, or else the one that gives most. Where several give about a tenth, a slight change in the forces can change which that is. A negative frequency is an imaginary one. A polar distortion is one that allows a polarisation which the ions on their ideal sites wouldn't, and may be only a dopant's off-centring. Shifts are from the nearest ideal sites, less the anions' mean shift. Their polarisation has no part from the electrons, and includes that of the atoms that move around a dopant or vacancy, which isn't ferroelectricity. Space groups hold within 0.012 Å, and coordinations are Hoppe's effective ones. A cell's framework is the bonds of the cations on Ti's sites, up to 1.3 times each one's mean length. The cell counts as its phase while it keeps most of the ideal framework's bonds, gains few others, and keeps roughly its shape, so it may be tilted, distorted, or rebuilt around a dopant.", "known_errors": ["Against measurements, where the first method is judged by marks that were set beforehand. In these checks alone, a cell with any polar distortion counts as having a 1/ε of 0, since none of the measured crystals is ferroelectric.", "1/ε of titanates and KTaO₃ at room temperature, in r²SCAN+rVV10, PBEsol and the LDA: 5 values are off by a mean 46%, 61% and 32%, or with signs −43%, −61% and −12% (mark 20%). That misses. Scored again afterwards, with each polar cell's own permittivity: 5 values are off by a mean 36%, 42% and 32%, or with signs −33%, −41% and −12%.", "1/ε of rutile, titanates and BaZrO₃ under 50 K, in r²SCAN+rVV10, PBEsol and the LDA: 6 values are off by a mean 32%, 49% and 31%, or with signs −27%, −49% and −2.7% (mark 20%). That misses.", "1/ε between undoped oxides or their axes, in r²SCAN+rVV10, PBEsol and the LDA: 20 changes are off by 23%, 24% and 26% of their mean size (mark 50%); the sign is right in 20, 20 and 20 of 20 (mark 80%). That passes. Scored again afterwards, with each polar cell's own permittivity: 20 changes are off by 24%, 26% and 26% of their mean size; the sign is right in 20, 19 and 20 of 20.", "1/ε with doping or alloying, in rutile, perovskites and MgO, where Al in rutile has only a sign, in r²SCAN+rVV10, PBEsol and the LDA: 7 changes are off by 132%, 122% and 136% of their mean size (mark 50%); the sign is right in 8, 5 and 7 of 10 (mark 80%). That misses. Scored again afterwards, with each polar cell's own permittivity: 7 changes are off by 62%, 72% and 63% of their mean size; the sign is right in 8, 6 and 7 of 10.", "Whether a crystal, alloy or strained film is ferroelectric when cold, in r²SCAN+rVV10, PBEsol and the LDA: it's right in 17, 15 and 17 of 19 (mark 80%). That passes.", "SrTiO₃'s permittivity between ±1 MV/cm at room temperature, from a fit that is probably extrapolated, and which of two directions in rutile a field lowers more, in r²SCAN+rVV10, PBEsol and the LDA: 1 value is off by 39%, 54% and 17%, or with signs 39%, 54% and 17% (mark 30%); the sign is right in 1, 1 and 1 of 1 (mark 100%). That misses.", "Undoped oxides' soft modes at room temperature, in r²SCAN+rVV10, PBEsol and the LDA: 11 values are off by a mean 17%, 27% and 15%, or with signs −14%, −27% and −9% (mark 15%). That misses.", "Undoped oxides' lattice constants at room temperature, in r²SCAN+rVV10, PBEsol and the LDA: 12 values are off by a mean 0.2%, 0.3% and 1.2%, or with signs −0.2%, −0.3% and −1.2% (mark 0.5%). That passes.", "Undoped oxides' optical permittivity, which for the first method is PBEsol's on its structure, in r²SCAN+rVV10, PBEsol and the LDA: 7 values are off by a mean 15%, 16% and 15%, or with signs 15%, 16% and 15% (mark 10%). That misses.", "Undoped oxides' gaps, mostly optical ones, in HSE06, the dielectric-dependent hybrid, r²SCAN+rVV10, PBEsol and the LDA: 18 values are off by a mean 8%, 6%, 29%, 42% and 40%, or with signs −2.6%, 3.0%, −29%, −42% and −40% (mark 10%); 11 changes are off by 38%, 20%, 38%, 48% and 43% of their mean size (mark 50%); the sign is right in 10, 11, 10, 9 and 10 of 11 (mark 80%). That passes.", "Undoped SrTiO₃ is slightly ferroelectric here in r²SCAN+rVV10 and PBEsol, but not in the LDA, so a change that undoes this can raise its permittivity. The real crystal isn't polar even when cold, because of its ions' quantum motion, which is left out here.", "A ferroelectric cell's permittivity is that of one frozen domain. So a dopant or strain that makes it more polar can lower it here, and yet raise it at room temperature, by bringing the Curie point nearer. No such permittivity has a check against measurements.", "A finer k-mesh moved a soft mode's force constant by up to 0.1 eV/Å² in rutile, anatase and SrTiO₃, which is about 3% of a permittivity of 100, and 30% of one of 1,000. Equivalent axes can differ by as much. Four cases were repeated whole on finer meshes, which moved their gaps by under 1%.", "In the first 63 repeats in Quantum ESPRESSO, with other potentials, PBEsol's 1/ε differed by a median 3%. Soft crystals differed more: KTaO₃'s permittivity was about 330 here and 2,500 there, and BaO's 109 and 75.", "A doped cell is one arrangement, and not an average over them. So the arrangement, and the cell's shape, can decide the sign of a change, and of a trend with the share.", "The learned potential slightly favours polar forms. Of the first 135 cells that were searched again from another seed, two ended lower, by 1 and 4 meV per formula unit. "], "doubts": ["Some of these results are doubtful; see the notes after them."], "static_permittivity_along_a_b_c": {"r²SCAN+rVV10": [32.0, 65.8, 79.2], "PBEsol": [39.5, 77.9, 93.0], "LDA": [57.6, 78.5, 98.1]}, "mean_static_permittivity": {"r²SCAN+rVV10": 59.0, "PBEsol": 70.1, "LDA": 78.0}, "principal_static_permittivities": {"r²SCAN+rVV10": [25.5, 72.3, 79.2], "PBEsol": [29.1, 88.3, 93.0], "LDA": [38.2, 97.9, 98.1]}, "optical_permittivity_along_a_b_c": {"PBEsol on the r²SCAN+rVV10 structure": [5.73, 6.16, 6.11], "PBEsol": [5.81, 6.2, 6.2], "LDA": [6.17, 6.35, 6.43]}, "along c (the most polarisable axis in PBEsol)": {"static_permittivity's_numerical_range": {"r²SCAN+rVV10": [75.2, 84.0], "PBEsol": [88.0, 99.1], "LDA": [93.2, 104]}, "permittivity_between_fields_of_±1_MV_per_cm": {"r²SCAN+rVV10": 80.6, "PBEsol": 93.0, "LDA": 96.9}, "polarisation_gained_in_each_field_uC_per_cm2": {"r²SCAN+rVV10": [7.05, 7.05], "PBEsol": [8.15, 8.15], "LDA": [8.49, 8.49]}, "energy_stored_in_each_field_J_per_cm3": {"r²SCAN+rVV10": [3.57, 3.57], "PBEsol": [4.07, 4.07], "LDA": [4.22, 4.22]}}, "soft_mode_along_a_b_c_per_cm": {"r²SCAN+rVV10": [88, 88, 87], "PBEsol": [82, 88, 82], "LDA": [80, 80, 82]}, "its_share_of_the_ions'_permittivity": {"r²SCAN+rVV10": [0.17, 0.11, 0.19], "PBEsol": [0.24, 0.2, 0.21], "LDA": [0.36, 0.12, 0.23]}, "the_cell's_lowest_and_highest_optical_vibration_per_cm": {"PBEsol": [82, 810]}, "gap_eV": {"r²SCAN+rVV10": 2.75, "PBEsol": 2.35, "LDA": 2.28, "HSE06": 3.88, "dielectric-dependent hybrid": 3.87}, "dielectric-dependent_hybrid's_share_of_exact_exchange": 0.167, "space_group": {"r²SCAN+rVV10": "Pm, with a polar distortion", "PBEsol": "Pm, with a polar distortion", "LDA": "Pm, with a polar distortion"}, "a_b_c_A": {"r²SCAN+rVV10": [3.97, 3.836, 3.866], "PBEsol": [3.956, 3.843, 3.853], "LDA": [3.873, 3.826, 3.818]}, "angles_deg": {"r²SCAN+rVV10": [90.0, 90.0, 91.2], "PBEsol": [90.0, 90.0, 91.3], "LDA": [90.0, 90.0, 91.0]}, "volume_per_formula_unit_A3": {"r²SCAN+rVV10": 58.87, "PBEsol": 58.57, "LDA": 56.57}, "mean_polar_shift_of_Ti_along_a_b_c_A": {"r²SCAN+rVV10": [0.225, -0.061, 0.0], "PBEsol": [0.214, -0.073, 0.0], "LDA": [0.162, -0.085, 0.0]}, "polarisation_of_the_ions'_shifts_by_formal_charges_uC_per_cm2": {"r²SCAN+rVV10": 47.0, "PBEsol": 46.1, "LDA": 40.0}, "mean_angle_at_the_anions_that_join_octahedra_deg": {"r²SCAN+rVV10": 159.0, "PBEsol": 158.7, "LDA": 158.6}, "what_explains_them_in_r²SCAN+rVV10": {"by_element": {"Sr": {"mean_bond_A": 2.666, "shortest_bond_A": 2.468, "coordination": 9.8, "largest_shift_A": 0.3, "mean_PBEsol_born_charge_along_a_b_c_e": [2.57, 2.53, 2.55]}, "Li": {"mean_bond_A": 2.182, "shortest_bond_A": 2.09, "coordination": 4.2, "largest_shift_A": 0.78, "mean_PBEsol_born_charge_along_a_b_c_e": [1.23, 1.25, 1.22]}, "Bi": {"mean_bond_A": 2.395, "shortest_bond_A": 2.246, "coordination": 6.5, "largest_shift_A": 0.52, "mean_PBEsol_born_charge_along_a_b_c_e": [4.71, 4.45, 4.69]}, "Ti": {"mean_bond_A": 1.925, "shortest_bond_A": 1.8, "coordination": 5.2, "largest_shift_A": 0.26, "mean_PBEsol_born_charge_along_a_b_c_e": [5.44, 6.44, 6.3]}, "O": {"largest_shift_A": 0.38, "mean_PBEsol_born_charge_along_a_b_c_e": [-2.73, -3.04, -3.02]}}, "framework's_bonds": {"ideal": 24, "lost": 0, "new": 0}, "valence_edge": {"over_the_mean_potential_at_the_oxygen_cores_eV": 122.25, "elements'_shares": {"O": 0.91, "Bi": 0.06}}, "conduction_edge": {"over_the_mean_potential_at_the_oxygen_cores_eV": 125.0, "elements'_shares": {"Ti": 0.94}}}, "changes": {"from": "perovskite SrTiO₃, stress-free", "1000 over the mean static permittivity": {"r²SCAN+rVV10": 15.5, "PBEsol": 11.2, "LDA": 11.3, "methods_agree_on_the_sign": "yes"}, "the permittivity between fields of ±1 MV/cm along the most polarisable axis": {"r²SCAN+rVV10": -158.4, "PBEsol": -174.0, "LDA": -98.1, "methods_agree_on_the_sign": "yes"}, "the gap, in eV": {"r²SCAN+rVV10": 0.37, "PBEsol": 0.23, "LDA": 0.3, "HSE06": 0.39, "dielectric-dependent hybrid": 0.45, "methods_agree_on_the_sign": "yes"}}, "r²SCAN+rVV10_structure": {"cell_A": [[3.929, 3.795, 0.0], [4.011, -3.877, 0.0], [0.0, 0.0, -7.733]], "fractional_positions": {"Sr": "0.0124 0.0269 0.5000; 0.5027 0.5007 0.0000", "Li": "0.0190 0.1141 0.0000", "Bi": "0.5207 0.5659 0.5000", "Ti": "0.0116 0.5126 0.7535; 0.0116 0.5126 0.2465; 0.5125 0.0153 0.7630; 0.5125 0.0153 0.2370", "O": "0.9357 0.4743 0.5000; 0.0344 0.4879 0.0000; 0.2737 0.2635 0.7258; 0.5406 0.9673 0.5000; 0.2737 0.2635 0.2742; 0.4267 0.9839 0.0000; 0.2227 0.7503 0.7188; 0.2227 0.7503 0.2812; 0.7754 0.1985 0.7877; 0.7080 0.6993 0.7572; 0.7754 0.1985 0.2123; 0.7080 0.6993 0.2428"}}, "notes_on_the_results": {"doubts": ["In r²SCAN+rVV10, PBEsol and the LDA the cell is polar, so its permittivity may be a frozen ferroelectric's, and far from that at room temperature."]}, "run_times": ["a search with the learned potential PET-MAD (20 atoms): 139 s on 16 vCPUs (Intel Xeon).", "PBEsol relaxation in VASP, 4 runs (20 atoms): 192 to 429 s each on 16 vCPUs (AMD EPYC).", "PBEsol forces on displaced atoms in VASP, 4 runs (20 atoms): 665 to 1,181 s each on 16 vCPUs (AMD EPYC, Intel Xeon).", "r²SCAN+rVV10 relaxation in VASP (20 atoms): 962 s on 16 vCPUs (AMD EPYC).", "PBEsol permittivity and Born charges by perturbation theory in VASP, 2 runs (20 atoms): 830 to 1,063 s each on 16 vCPUs (AMD EPYC).", "r²SCAN+rVV10 forces on displaced atoms in VASP, 4 runs (20 atoms): 625 to 1,070 s each on 16 vCPUs (AMD EPYC).", "r²SCAN+rVV10 relaxation under constant forces in VASP (20 atoms): 793 s on 16 vCPUs (AMD EPYC).", "r²SCAN+rVV10 levels on a fine mesh in VASP (20 atoms): 391 s on 16 vCPUs (AMD EPYC).", "PBEsol relaxation under constant forces in VASP (20 atoms): 203 s on 16 vCPUs (Intel Xeon).", "PBEsol levels on a fine mesh in VASP, 2 runs (20 atoms): 156 to 185 s each on 16 vCPUs (AMD EPYC, Intel Xeon).", "LDA relaxation in VASP (20 atoms): 314 s on 16 vCPUs (AMD EPYC).", "LDA forces on displaced atoms in VASP, 3 runs (20 atoms): 157 to 705 s each on 16 vCPUs (AMD EPYC).", "LDA permittivity and Born charges by perturbation theory in VASP (20 atoms): 983 s on 16 vCPUs (Intel Xeon).", "LDA relaxation under constant forces in VASP (20 atoms): 194 s on 16 vCPUs (AMD EPYC).", "LDA levels on a fine mesh in VASP (20 atoms): 210 s on 16 vCPUs (AMD EPYC).", "HSE06 single point in VASP (20 atoms): 398 s on 32 vCPUs (AMD EPYC).", "dielectric-dependent hybrid single point in VASP (20 atoms): 340 s on 32 vCPUs (AMD EPYC)."]}